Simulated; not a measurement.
{"series": "on several surfaces: MoCl₅ dissociates at its bond to Cl", "what_changes": "the surface", "about": "These values are gathered from the members' own records, and the series may have further members that aren't given here. A pair of members is compared in the methods that have both. The methods disagree on it if two put it in opposite orders, each by more than any stated margin, and it's otherwise too close to tell if one is within that margin. Signs are counted likewise. A percentage is null where the mean size is within the margin. Agreement between methods doesn't show that they're right.", "quantities": [{"quantity": "the adsorption energy, in eV", "methods_and_checks": ["Plane-wave PAW DFT on slabs in VASP 6.6.1, with no zero-point terms. A learned potential proposed the structures, r²SCAN+rVV10 converged them, and any other method is a single point on those. This sort of step missed our check against measurements. Against 2 measured activation energies of water's and methanol's sticking on Si(001), with zero-point terms added, r²SCAN+rVV10 was off by 0.45 eV on average (123% of their mean size), and too low in each. On the same structures the error was 0.27 eV (74%) in HSE06-D3(BJ), 0.33 eV (92%) in rev-vdW-DF2, 0.15 eV (40%) in RPBE. An apparent activation energy of sticking is only a rough measure of the saddle's energy from the gas. No precursor was checked. These checks, and any counts of repeated searches, are from calculations in our DFT code, another code. On our DFT code's structures for 81 cases, VASP's barriers and energies differed from that code's by a mean 0.016 eV in r²SCAN+rVV10 (1.4% of their mean size), by 0.009 eV or less in HSE06-D3(BJ) and RPBE (under 1%), and by 0.031 eV in rev-vdW-DF2 (3%). In the 38 quickest of 64 cases that were repeated whole, r²SCAN+rVV10's values differed by a median 0.013 eV (1%). But three of those searches ended with another path or site, and had values up to fourfold, or 1.5 eV, apart. RPBE has no dispersion term, so can put a state that dispersion binds, as it does a large adsorbed molecule, far too high. The methods' agreement is therefore also counted without it."], "members": [{"member": "a free monolayer of MoS₂, with one top S in 16 missing", "note": "Its own record lists a doubt.", "r²SCAN+rVV10": -0.61, "HSE06-D3(BJ)": -1.02, "rev-vdW-DF2": -0.6, "RPBE": 0.34}, {"member": "a free monolayer of h-BN", "note": "Its own record lists a doubt.", "r²SCAN+rVV10": -0.51, "HSE06-D3(BJ)": -0.68, "rev-vdW-DF2": -0.51, "RPBE": 0.41}], "agreement": {"margin": 0.03, "all methods but RPBE": {"on_each_member's_sign": {"agree": 2, "disagree": 0}, "on_each_pair's_order": {"agree": 1, "disagree": 0}}, "all methods": {"on_each_member's_sign": {"agree": 0, "disagree": 2}, "on_each_pair's_order": {"agree": 1, "disagree": 0}}, "HSE06-D3(BJ) against r²SCAN+rVV10": {"on_each_member's_sign": {"agree": 2, "disagree": 0}, "on_each_pair's_order": {"agree": 1, "disagree": 0}, "mean_difference": -0.29, "mean_absolute_difference_as_percent_of_the_mean_size": 51.8, "mean_absolute_difference_in_changes_between_members_as_percent_of_their_mean_size": 240.0}, "rev-vdW-DF2 against r²SCAN+rVV10": {"on_each_member's_sign": {"agree": 2, "disagree": 0}, "on_each_pair's_order": {"agree": 1, "disagree": 0}, "mean_difference": 0.005, "mean_absolute_difference_as_percent_of_the_mean_size": 0.9, "mean_absolute_difference_in_changes_between_members_as_percent_of_their_mean_size": 10.0}, "RPBE against r²SCAN+rVV10": {"on_each_member's_sign": {"agree": 0, "disagree": 2}, "on_each_pair's_order": {"agree": 1, "disagree": 0}, "mean_difference": 0.935, "mean_absolute_difference_as_percent_of_the_mean_size": 167.0, "mean_absolute_difference_in_changes_between_members_as_percent_of_their_mean_size": 30.0}}}]}